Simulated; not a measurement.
{"defect": "a dangling bond on Si, backed by three O", "passivant": "NH₂", "place": "3.2 Å into the amorphous SiO₂ from interface 2, strained Si₀.₅Ge₀.₅(001) under SiO₂", "stack": "SiO₂ on strained Si₀.₅Ge₀.₅(001)", "series": ["one dangling bond's passivants (at H113, a dangling bond on Si, backed by three O) in a stack of SiO₂ on strained Si₀.₅Ge₀.₅(001), by the passivant", "NH₂ on the dangling bonds in a stack of SiO₂ on strained Si₀.₅Ge₀.₅(001)", "NH₂, at the dangling bond that H113 leaves in a stack of SiO₂ on Si(001) (model 3), and in stacks of the same bonding, by the channel's share of Ge"], "model": "The clean cell has 208 atoms and is 10.9 × 10.9 Å in the plane. It repeats 18 Å of Si₀.₅Ge₀.₅ and 12 Å of amorphous SiO₂, with no vacuum. In the plane the Si₀.₅Ge₀.₅ has r²SCAN's lattice constant of Si (a = 5.444 Å). The alloy is ordered, but its atoms that bond to the film's anions are all Si, and so are those that bear H. Its band edges are those of a 16-atom cell, which in r²SCAN lay within 0.06 eV (about 10% of the gap) of the mean of six random 64-atom ones. The film is one small, fully bonded network of about 2.2 g/cm³, which stands in for the glass. The channel's atoms with one, two and three bonds to O number 2, 5 and 2 at interface 1, and 2, 5 and 0 at interface 2. The cell has the bonds of a model of SiO₂ on Si(001). That is one of 48 networks that were annealed by switching bonds under a model of springs, with six H atoms on chosen sorts of site. The learned potential PET-MAD relaxed the lowest, and r²SCAN chose among eight for a low energy, a clean gap, a small field in the channel and a usual density. The cell was aged until 47 anneals and pushes with PET-MAD proposed nothing that r²SCAN put 0.01 eV lower. r²SCAN then relaxed its atoms and its period. A real interface has many local structures, and this is only one. The disorder of so small a cell leaves a built-in field of about 0.5 V/nm in the film, in HSE06, which shifts its levels with depth.", "method": "Plane-wave PAW DFT in our DFT code, with waves that fade out about a cutoff of 510 eV and end at 561, the one k-point (¼, ¼, ¼) and 0.01 eV of Gaussian smearing. The meta-GGA r²SCAN and the screened hybrid HSE06 each relaxed all the atoms, at a fixed lattice. The learned potential PET-MAD, which knows no charge, relaxed 22 starts of the bare defect and 60 with the passivant, and proposed their forms. Rough neutral single points, and then the relaxed states' orbitals, suggested which charges could be stable with the Fermi level between about -1.6 and 2.5 eV on HSE06's scale below. No charge past ±4 was tried, nor past ±2 in a cell that differs from the clean one only by an O atom or an added H. r²SCAN relaxed the likeliest forms, and any that were built by rule, with the charge +1, 0 or −1 when bare and 0 with the passivant. In each charge that the passivated one held, it also relaxed any new form among the lowest two that another learned potential found from those forms and 32 or more distortions. For the passivated defect that search had two rounds, whose starts and forms are counted together, repeats included. The second had more and other distortions, and handed up to twice as many forms to r²SCAN. HSE06 relaxed the lowest of them, and further starts. Each charge's lowest state was then solved again with a free spin and a search for lower electronic states. A charge counts only if it stays at the defect, and its periodic images are removed by this study's own solution of Komsa and Pasquarello's model for layered dielectrics. The single points are only of the charges that HSE06 holds. So small a cell can't show a shallow level. A layer's band edges are calculated apart, in the same functional on a k-mesh, and lined up by the potential at its inner atoms. They are the bulk material's, and lack a thin layer's confinement, though a monolayer's are those of the lone sheet. A crystal's have r²SCAN's shift from spin–orbit coupling, which nothing else has, and a glass's lie in the tails of its bands. No energy has vibrations or temperature.", "known_errors": "Against 10 measured activation energies of H₂'s reaction with dangling bonds and of the H's loss, with zero-point terms, HSE06 was 0.35 eV off on average (16% of their size). That missed our marks, but beat predicting no change between like cases. The others' mean misses were: HISS 0.36 eV (17%), r²SCAN 0.39 eV (18%). At the Si and Ge of a channel, its barriers counted from H₂ in the gas were on average 0.33 eV too low (21%), and its energies to free an H atom 0.48 eV too high (18%). Some of the measured barriers count from H₂ dissolved in the oxide, which could move that first error by 0.1 eV (6%) either way. Those are all in Si, SiGe, SiC or SiO₂, and no other material's, passivant's or step's energy was checked. r²SCAN's anharmonic X–H stretches were on average 2.6% from 12 measured ones, some of them on free surfaces. That failed our check, as it did no better between like cases than predicting no change. Against 10 measured levels of dangling bonds at Si and SiC under SiO₂, HSE06 was 0.58 eV off on average (28% of the gap). That failed our check, as it did no better between like cases than predicting no change. On Si its +1/0 levels were on average 0.31 eV too low (28%), and its 0/−1 levels 0.13 eV too high (12%). On SiC those of a C adatom over a second-layer C, which may not be the measured centre, were 2.01 eV too high (62%). Against 46 measured levels of main-group defects in bulk crystals, placed in the middle of such stacks' channels, HSE06 gave a value for 43, and was 0.13 eV off on average (7% of the gap). That missed our marks, but beat predicting no change between like cases. Against 24 measured levels of transition metals placed likewise, HSE06 was 0.18 eV off on average (13% of the gap). That passed our check. Against 9 measured levels in insulators, which are less surely assigned, HSE06 gave a value for 7, and was 0.54 eV off on average (8% of the insulator's calculated gap), mostly too low. That missed our marks, but beat predicting no change between like cases. Against 36 measured valence offsets at insulators, HSE06 was 0.73 eV off on average (36% of their size), mostly too low. That missed our marks, but beat predicting no change between like cases. HSE06's isotropic hyperfine couplings were a median of 22% from 9 measured ones. That missed our marks, but beat predicting no change between like cases. This stack's HSE06 barrier for electrons from Si₀.₅Ge₀.₅ into amorphous SiO₂, as a mean over its interfaces, is 0.70 eV (23%) under one laboratory's measurement. A 4×4 k-mesh moved r²SCAN's formation energies of seven defects by up to 0.03 eV (about 1%) in a stack on Si that is 12 Å wide, and a Si vacancy's by 0.18 eV (about 5%) in one of 11 Å. The search for forms had one round unless the method says two, and it can miss a lower one, above all in a glass. After one round, a harder search put some charge over 0.1 eV lower in r²SCAN in 18 of 70 random defects, by 0.55 eV on average (19% of those formation energies) and up to 1.3. After two, a third round did so in 8 of 50 others, by 0.47 eV on average (23% of those formation energies) and up to 1.0. A state with fewer than two unpaired electrons had our DFT code's light search for lower electronic states, and its standard one lowered none of 180 such states. In 139 defects, VASP's r²SCAN levels on the same structures differed by 0.02 eV on average (0.8% of the first layer's HSE06 gap). In 73 cases drawn at random, a wider search from another seed found a passivated form over 0.1 eV lower in r²SCAN for 21, by up to 3.44 eV (74% of its binding energy). In 69 cases, VASP's r²SCAN binding energy on the same structures differed by 0.03 eV on average (0.5%).", "notes": ["The stack was built round an H atom at this site, so a larger passivant may have less room than one that was there as the insulator grew.", "In each charge the search preferred forms in which the passivant stays as a cap on that atom. One with other bonds can be lower.", "Bare: The defect may have further levels in its own layer's wider gap, since a charge whose orbital lies in the bands of Si₀.₅Ge₀.₅ can't be kept on it here.", "Bare: At a level outside the gap of Si₀.₅Ge₀.₅, one of the two charges would in time give its carrier to those bands. It stays at the defect here, since this thin cell's gap is wider or its own atoms hold it.", "With the passivant: No other charge was run, as no form had an orbital at the defect that could take one in that range. This cell can't show a shallow level.", "With the passivant: The defect may have further levels in its own layer's wider gap, since a charge whose orbital lies in the bands of Si₀.₅Ge₀.₅ can't be kept on it here.", "With the passivant: In charge 0 it lies 4.3 Å into the amorphous SiO₂ from interface 2, strained Si₀.₅Ge₀.₅(001) under SiO₂."], "conventions": "Edges, levels and orbitals count from each functional's own valence edge of Si₀.₅Ge₀.₅, where that layer comes nearest to the bare defect. A built-in field makes that edge vary with depth, which moves any energy that changes the charge. A binding energy is what it takes to remove the passivant, and a reaction energy is negative where passivation gives energy off. An energy at an edge or at mid-gap has the Fermi level there in Si₀.₅Ge₀.₅, and each defect in its lowest held charge. Atoms keep their numbers in the clean stack, added ones follow those, and z runs across the layers. Each near atom is at its periodic image nearest the defect, so a bond may cross the cell's edge. An IAO charge is an atom's charge in our DFT code's intrinsic atomic orbitals.", "band_edges_eV": {"HSE06": {"Si₀.₅Ge₀.₅": {"valence": 0.0, "conduction": 0.74}, "amorphous SiO₂": {"valence": -4.48, "conduction": 2.99}}, "HISS": {"Si₀.₅Ge₀.₅": {"valence": 0.0, "conduction": 0.98}, "amorphous SiO₂": {"valence": -5.02, "conduction": 3.53}}, "TASK": {"Si₀.₅Ge₀.₅": {"valence": 0.0, "conduction": 0.72}, "amorphous SiO₂": {"valence": -4.24, "conduction": 4.25}}, "r²SCAN": {"Si₀.₅Ge₀.₅": {"valence": 0.0, "conduction": 0.42}, "amorphous SiO₂": {"valence": -3.85, "conduction": 2.51}}, "G₀W₀ from HSE06, in the bulk crystal, on HSE06's scale, with no like correction to the defect's levels": {"known_error": "G₀W₀'s edges aren't shown to be better than the hybrids'. It has no vertex terms or vibrations, its gap of Si is 1.41 eV, or 26% over the 1.12 measured at room temperature, and a start from r²SCAN made seven crystals' gaps 6 to 15% narrower.", "Si₀.₅Ge₀.₅": {"valence": -0.55, "conduction": 0.43}}}, "binding_energy_eV": {"against a free NH₂ radical": {"with both in charge 0": {"HSE06": 4.98, "HISS": 5.09, "r²SCAN": 4.94}, "at the valence edge": {"HSE06": 4.98, "HISS": 5.09, "r²SCAN": 4.94}, "at mid-gap": {"HSE06": 4.98, "HISS": 5.09, "r²SCAN": 4.94}, "at the conduction edge": {"HSE06": 4.98, "HISS": 5.09, "r²SCAN": 4.94}}}, "reaction_energy_at_mid-gap_eV": {"exchanging atoms with N₂ molecules and H₂ molecules": {"HSE06": -3.5, "HISS": -3.74, "r²SCAN": -3.46}, "from NH₃, giving off 1/2 H₂": {"HSE06": -2.39, "HISS": -2.51, "r²SCAN": -2.47}}, "effect on the gap of Si₀.₅Ge₀.₅": {"bare, it is neutral across the gap; with the passivant, it is neutral across the gap": ["HSE06", "HISS", "r²SCAN"]}, "lowest_held_charges_as_the_Fermi_level_rises_through_that_gap": {"bare": {"HSE06": ["0"], "HISS": ["0"], "TASK": ["0"], "r²SCAN": ["0"]}, "passivated": {"HSE06": ["0"], "HISS": ["0"], "r²SCAN": ["0"]}}, "charge_transition_levels_eV": {"bare": {"+1/0": {"HSE06": -0.44, "HISS": -0.28, "TASK": -0.66, "r²SCAN": -0.76}, "0/−1": {"HSE06": 0.96, "HISS": 1.35, "TASK": 1.12, "r²SCAN": 0.74}}, "passivated": "No deep level was found."}, "agreement_of_the_functionals": {"spread_of_the_binding_energy_at_mid-gap": "0.15 eV, or 3% of HSE06's binding energy", "all_give_the_reaction_with_the_elements_one_sign": true, "all_give_one_effect_on_the_gap": true}, "bare_at_mid-gap_in_HSE06": [{"charge": "0", "net_spin_moment_mu_B": 1, "atoms": [{"atom": "Si112", "bonds_angstrom": {"O195": 1.63, "O199": 1.636, "O151": 1.637}, "bond_angles_degrees": [106.3, 109.7, 111.7], "iao_charge": 1.4, "iao_charge_in_the_clean_stack": 1.59}], "largest_move_of_a_host_atom_angstrom": {"within 5 Å": 1.03, "beyond": 0.07}, "hirshfeld_spins": {"Si112": 0.63}, "hyperfine_couplings_MHz": [{"atom": "Si112", "isotope": "Si-29", "isotropic": -1135.4, "principal_values": [-1249.5, -1078.5, -1078.2]}, {"atom": "O151", "isotope": "O-17", "isotropic": -72.7, "principal_values": [-92.8, -63.1, -62.2]}, {"atom": "O199", "isotope": "O-17", "isotropic": -67.7, "principal_values": [-91.0, -56.7, -55.4]}, {"atom": "O195", "isotope": "O-17", "isotropic": -53.9, "principal_values": [-80.0, -41.4, -40.3]}], "localised_orbitals": [{"eV": -1.24, "spin": "up", "filling": 1.0, "share_on_the_near_atoms": 0.64, "largest_shares": {"Si112": 0.37, "O195": 0.07, "O199": 0.06}}], "included_correction_for_periodic_images_eV": 0.0}], "passivated_in_HSE06": [{"charge": "0", "net_spin_moment_mu_B": 0, "atoms": [{"atom": "N209", "bonds_angstrom": {"H210": 1.005, "H211": 1.006, "Si112": 1.68}, "bond_angles_degrees": [112.2, 121.6, 121.8], "iao_charge": -1.0}, {"atom": "H210", "bonds_angstrom": {"N209": 1.005}, "iao_charge": 0.33}, {"atom": "H211", "bonds_angstrom": {"N209": 1.006}, "iao_charge": 0.32}, {"atom": "Si112", "bonds_angstrom": {"O195": 1.617, "O199": 1.623, "O151": 1.647, "N209": 1.68}, "bond_angles_degrees": [104.0, 108.1, 108.7, 109.3, 111.7, 115.1], "iao_charge": 1.78, "iao_charge_in_the_clean_stack": 1.59}], "new_bonds_angstrom": {"Si112–N209": 1.68, "N209–H210": 1.01, "N209–H211": 1.01}, "largest_move_of_a_host_atom_angstrom": {"within 5 Å": 0.1, "beyond": 0.04}, "localised_orbitals": [{"eV": -2.77, "spin": "both", "filling": 1.0, "share_on_the_near_atoms": 0.86, "largest_shares": {"N209": 0.57}}], "included_correction_for_periodic_images_eV": 0.0, "near_atoms_angstrom": {"N209": [-0.03, 0.16, -0.09], "H210": [0.38, 0.11, -1.01], "H211": [0.31, 0.94, 0.44], "Si112": [-0.66, -1.21, 0.66], "O195": [-1.43, -2.1, -0.46], "O199": [-1.66, -0.73, 1.84], "O151": [0.46, -2.24, 1.28], "O143": [2.67, -1.83, -0.04], "O178": [0.37, 2.87, 1.57], "Si130": [1.76, -2.98, 0.67], "O162": [-2.02, 2.96, 0.44], "O202": [2.6, 1.7, 2.03], "Si121": [-2.13, -2.61, -1.8], "Si129": [-2.64, 0.1, 2.82], "O145": [-1.98, -1.5, -2.96], "Si142": [-0.74, 3.82, 0.88], "H115": [-0.83, 3.49, -1.93], "Si133": [1.81, 3.09, 2.28], "O114": [-1.26, 3.06, -2.68], "O164": [1.28, -4.08, -0.43], "Si120": [3.38, 0.48, 2.76], "O148": [-0.05, 4.47, -0.42], "O158": [2.43, 2.75, -2.98]}}], "hydrogen's_vibrations_in_r²SCAN": {"charge": "0", "stretches_with_only_that_bond's_atoms_moving_per_cm": [{"bond": "N209–H211", "length_angstrom": 1.008, "with_H": {"harmonic": 3602, "anharmonic_fundamental": 3456}, "with_D": {"harmonic": 2632, "anharmonic_fundamental": 2554}}]}, "run_times": ["r²SCAN relaxation in our DFT code, 9 runs (207 to 208 atoms): 57 to 346 s each on 16 vCPUs (AMD EPYC, Intel Xeon).", "search of the defect's forms with the learned potential PET-MAD, 3 runs (207 to 210 atoms): 217 to 403 s each on 16 vCPUs (AMD EPYC, Intel Xeon).", "r²SCAN single point with a search for lower states in our DFT code, 4 runs (207 to 208 atoms): 107 to 174 s each on 16 vCPUs (AMD EPYC, Intel Xeon).", "r²SCAN rough single points on the proposed forms in our DFT code, 6 runs (207 to 210 atoms): 19 to 120 s each on 16 vCPUs (AMD EPYC, AMD EPYC 9755).", "HSE06 relaxation in our DFT code (208 atoms): 292 s on 16 vCPUs (AMD EPYC).", "HSE06 single point with a search for lower states in our DFT code, 4 runs (207 to 208 atoms): 31 to 37 s each on one H200.", "HSE06 relaxation in our DFT code, 3 runs (207 atoms): 14 to 21 s each on one H200.", "HISS single point with a search for lower states in our DFT code, 3 runs (207 atoms): 53 to 61 s each on one H200.", "HISS single point with a search for lower states in our DFT code, 2 runs (208 to 210 atoms): 64 to 76 s each on one H100.", "TASK single point with a search for lower states in our DFT code, 4 runs (207 to 208 atoms): 99 to 246 s each on 16 vCPUs (AMD EPYC, Intel Xeon).", "r²SCAN relaxation in our DFT code, 6 runs (210 atoms): 12 to 18 s each on one H100.", "relaxations with a learned potential, and not DFT, 2 runs (210 atoms): 6 to 11 s each on one shared H100.", "r²SCAN single point with a search for lower states in our DFT code (210 atoms): 11 s on one H100.", "HSE06 relaxation in our DFT code (210 atoms): 17 s on one H100.", "HSE06 single point with a search for lower states in our DFT code (210 atoms): 34 s on one H100.", "r²SCAN displacements of hydrogen in our DFT code (210 atoms): 357 s on 16 vCPUs (Intel Xeon 6975P-C)."]}